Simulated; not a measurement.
{"formula": "ZnAl2S4", "space_group": "Fd-3m", "property": "point defect", "of": {"defect": "F on S's site"}, "method": {"name": "r²SCAN supercell at one k-point, searched from several starting structures in PBEsol, corrected for its size, and set against HSE06's band edges", "program": "VASP 6.6.1, with our DFT code for the band edges and the permittivity, and pydefect 0.10.1 for the correction", "known_error": "Twenty donors' levels were 0.15 eV from measured ones on average, but the seven deeper than 0.1 eV were 0.4 off and the worst 1.4; formation energies were 0.5 eV off for Schottky and Frenkel pairs, nearly all in halides, and a like calculation of neutral oxygen vacancies was 0.8 eV off."}, "notes": ["Charges from +1 to −1 were calculated, in a supercell of 56 atoms whose images lie 10.0 Å apart. There, at one mean-value k-point, away from Γ, VASP relaxed ten defect structures with PBEsol, and then, with r²SCAN, the best at each charge that the defect held. A relaxation stops, often at its first step in the second functional, once it is predicted to gain under 4 meV more in the first or 8 meV in the second, and that gain is counted. One that runs out of steps may have up to 50 meV left. The size correction (after Kumagai and Oba) uses a static permittivity of 10.6.", "The remaining notes are on the crystal's structure and ground state.", "The gap in r²SCAN is typically 20 to 30% too narrow, by our tests."], "caution": "Some of these results are doubtful; see the notes after them.", "structure": {"origin_choice": 2, "cell": {"a": 10.017}, "sites": [["Zn", "8a", 0.125, 0.125, 0.125], ["Al", "16d", 0.5, 0.5, 0.5], ["S", "32e", 0.2593, 0.2593, 0.2593]], "relaxed_in": "r²SCAN", "starting_structure": "a measured one from the Crystallography Open Database"}, "values": {"host_band_gap_eV": 3.43, "stable_charges": [1, -1], "further_charges_may_be_stable": true, "transition_levels": [{"charges": "+1/-1", "above_valence_band_eV": 3.24, "below_conduction_band_eV": 0.19}], "formation_energy_with_fermi_level_at_valence_band_top_eV": {"+1": -0.81, "0": 2.46, "-1": 5.68}, "formation_energy_with_fermi_level_in_mid_gap_eV": 0.91, "growth_for_these_energies": {"favours_the_defect": "most", "chemical_potentials_from_elements_at_0_K_eV": {"F": -5.16, "S": -2.11}, "in_equilibrium_with": ["elemental Al", "elemental Zn", "solid AlF₃ from the Materials Project"]}, "capture_of_a_carrier": {"charge_before": -1, "captures": "hole", "zero_phonon_line_eV": 3.22, "relaxation_energy_eV": 1.44, "mean_phonon_energy_meV": 23, "huang_rhys_factor": 62.3, "classical_barrier_to_nonradiative_capture_eV": 0.55, "emission_peak_if_radiative_eV": 1.78, "emission_width_at_300_K_eV": 0.66}}, "ground_state": {"method": "r²SCAN", "program": "our DFT code", "energy_above_hull_meV_per_atom": 0, "magnetic_order": "none"}, "notes_on_the_results": {"notes": ["Aligned by the mean electrostatic potential, HSE06's valence-band top lies 0.43 eV below r²SCAN's, and its conduction-band bottom 0.08 eV above r²SCAN's, whose gap is 2.92 eV with the supercell's settings. Unless it is said below, a deep level stays put while those edges move, so its depth changes by that edge's shift.", "The level (+1/−1) takes more than one electron at once, but there the charge 0 lies 0.02 eV higher, so near that a negative U isn't shown.", "At a charge of +1, it has 2 Al at 1.98 Å, where S had 1 Zn at 2.33 Å and 3 Al at 2.41 Å (of which 1 Zn is now 3.35 Å away and 1 Al is now 2.85 Å away), and lies 0.6 Å off the site. At a charge of −1, it has 2 Al at 1.88 to 1.95 Å and 1 Zn at 2.41 Å, where S had 1 Zn at 2.33 Å and 3 Al at 2.41 Å (of which 1 Al is now 2.99 Å away), and lies 1.0 Å off the site, and one Zn atom has moved 1.4 Å towards the defect's site.", "At a charge of −1 the defect can capture a hole from the valence-band top, which frees 3.22 eV. The atoms then move, by 13.1 amu^½ Å in mass-weighted distance, and give 1.44 eV to phonons, so the emission peaks at 1.78 eV. Of that relaxation, 0.13 eV is the correction for the cell's size, mostly for the ions' polarisation beyond it. The motion and its forces are only those within the cell. By the forces that set off that motion, the phonons' mean energy is 23 meV, and so the Huang–Rhys factor is 62. That makes the band 0.43 eV wide at half its height in the cold, and 0.66 eV at 300 K. The two states' parabolas cross 0.55 eV up, which is the classical barrier to capture without light. Any error in HSE06's gap passes into these energies. This capture is at the level (0/−1), 3.22 eV above the valence-band top and 0.21 eV below the conduction-band bottom. That isn't among the levels above, since the state at a charge of 0 misses being stable by 0.02 eV where it comes nearest. In that state, with one unpaired electron and 48% of the atoms' spin on one Zn, it has 2 Al at 1.93 Å, where S had 1 Zn at 2.33 Å and 3 Al at 2.41 Å (of which 1 Zn is now 2.84 Å away and 1 Al is now 2.92 Å away), and lies 0.7 Å off the site. Stiff modes rule the phonons' mean energy, so the Huang–Rhys factor is a lower bound. In our tests in GaN, this method's emission peaks were 0.15 to 0.9 eV too low.", "F₂ is taken as no richer than at 1000 K and 1 bar, and all else is at 0 K. With the Fermi level less than 0.81 eV above the valence-band top its energy is below zero, so it would form until it had pushed the Fermi level back.", "Only the nearest neighbours are listed, so longer bonds may be left out. HSE06 often makes so wide a gap too narrow, by a few tenths of an eV or, in the widest, by over 2 eV, so levels may lie further from one edge or both than is given, and one just inside the true gap may be missed. The edges' error also passes into the formation energies of charged states, and of those with a shallow or localised carrier."]}, "run_times": {"this_property": ["Our DFT code, r²SCAN single point (14 atoms, 4×4×4 k-mesh): 5 s on 4 vCPUs (Intel Xeon).", "Our DFT code, HSE06 single point with band energies (14 atoms, 4×4×4 k-mesh, bands at 1 k-point): 45 s on 16 vCPUs (Intel Xeon).", "Our DFT code, r²SCAN single point with band energies (14 atoms, 4×4×4 k-mesh, bands at 4 k-points): 5 s on 4 vCPUs (Intel Xeon).", "Our DFT code, r²SCAN DFPT Γ-point phonons, permittivity and Born charges with their ground state (14 atoms, 4×4×4 k-mesh, further k-points of its own for the field's response): 23 s on 16 vCPUs (Intel Xeon).", "pydefect, finite-size charge corrections, 10 runs: 2 to 4 s each on 4 vCPUs (AMD EPYC), summing to 26 s.", "Its runs, timed or not, include those on the perfect crystal, and any on an element, but not those behind its hull of competing phases."]}}